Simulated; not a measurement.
{"formula": "Bi2MgMnS4Cl2", "space_group": "C2/m", "property": "band gap", "method": {"name": "HSE06, without phonons or spin–orbit coupling, but for the values that name the coupling", "program": "dft", "known_error": "In our tests on 44 magnetic insulators of 3d metals, HSE06 missed the measured gap, mostly an edge of absorption, by 0.7 eV on average, and was usually too wide."}, "notes": ["Whether the gap is direct is judged in the zone of the magnetic cell, which is twice as large as the crystal's primitive cell and folds its bands.", "That is with the moments along c, and is only an estimate, since a magnet's band edges may be other states in the two methods.", "The remaining notes are on the crystal's structure and ground state.", "A non-collinear magnetic order, of which none was calculated, may be lower.", "r²SCAN can choose the wrong magnetic order, or give one to a crystal that really has none."], "values": {"band_gap_eV": 2.45, "gap_type": "indirect", "least_direct_gap_eV": 2.49, "band_gap_with_spin_orbit_eV": 1.9}, "structure": {"cell": {"a": 12.51, "b": 3.866, "c": 9.458, "beta": 89.98}, "sites": [["Bi", "4i", 0.2819, 0, 0.7017], ["Mg", "2a", 0, 0, 0], ["Mn", "2c", 0, 0, 0.5], ["S", "4i", 0.0732, 0, 0.2537], ["S", "4i", 0.363, 0, 0.4479], ["Cl", "4i", 0.3728, 0, 0.061]], "relaxed_in": "r²SCAN", "starting_structure": "a calculated one from the Open Quantum Materials Database"}, "ground_state": {"method": "r²SCAN", "program": "dft", "energy_above_hull_meV_per_atom": 4, "band_gap_eV": 1.71, "band_gap_with_spin_orbit_eV": 1.16, "magnetic_order": "antiferromagnetic"}, "notes_on_the_results": {"notes": ["The gap with spin–orbit coupling is HSE06's, less the 0.55 eV that the coupling takes from the gap in r²SCAN on this structure."]}, "run_times": {"this_property": ["HSE06 single point with band energies (20 atoms, 18 k-points, bands at 8 k-points, spin-polarised): 99 s on 16 vCPUs (Intel Xeon)."]}}